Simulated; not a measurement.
{"formula": "ZnInGaO4", "space_group": "R3m", "property": "barrier to an ion's migration", "of": {"ion": "Zn", "charge": 2, "mechanism": "vacancy", "path": "the easiest"}, "method": {"name": "r²SCAN in a supercell, on paths from nudged elastic bands in the learned potential PET-MAD", "program": "The DFT code, with UPET 0.3.1 and ASE 3.30 for the paths", "known_error": "For doubly charged ions in crystals without moments we have compared only four barriers with measurements, which plain r²SCAN missed by 0.1 to 0.3 eV, three of them too low."}, "notes": ["The barrier is the least energy, above the lowest form of one isolated vacancy, at which the hops that were found join into an endless path. The energy to make the vacancy, its binding to other defects, and zero-point motion are left out.", "The supercell has 112 atoms and repeats every 11.5 Å, with the crystal's lattice held. The vacancy is made by removing Zn²⁺, against a uniform background charge, so no polaron goes with it.", "The potential's own values and the size corrections come from structures that the learned potential PET-MAD relaxed and DFT didn't. The potential was trained on r²SCAN, and has no notion of charge.", "Each energy has its own size correction, for the strain between the defect and its periodic copies, which the potential finds in a cell of 224 atoms.", "The search follows a limited number of forms and hops, and can miss a lower path.", "Fixed settings of the search for hops, unless a run says otherwise: BFGS relaxes the defect's forms to 0.015 eV/Å or for 150 steps, whichever comes first. A band starts with 5 to 9 images between its ends, and has springs of 1 eV/Å² and the improved tangent. FIRE moves it to 0.3 eV/Å or for 25 steps, and then, with its top image climbing and looser limits for the others, to 0.04 eV/Å or for 80 steps. A band that passes a resting place is split there. A top image that hasn't settled is then moved on its own, by BFGS. A hop is given up if its ends relax to other places, if over 0.12 eV/Å is left on its top image, or if an atom jumps over 2.2 Å between images. In a larger cell BFGS relaxes each form and saddle to 0.01 eV/Å or for 110 steps, with a saddle kept from moving along its band. Any band still running 120 minutes into the search is stopped, and so is any relaxation at 180 minutes.", "Fixed settings of DFT's correction of a hop: it takes up to 10 quasi-Newton steps, which start from the potential's force constants and move no atom over 0.2 Å. They end once the next is predicted to change the energy by under 0.02 eV, or 0.06 after the last that is allowed, and that change is added. A saddle whose first forces reach 0.15 eV/Å (rms) is also tested by a step off it.", "The remaining notes are on the crystal's structure and ground state.", "The gap of an oxide of Zn, Cd, In or tetravalent Sn in r²SCAN is often half the real one."], "structure": {"cell": {"a": 3.311, "c": 25.763}, "sites": [["Zn", "3a", 0, 0, 0], ["In", "3a", 0, 0, 0.2157], ["Ga", "3a", 0, 0, 0.4316], ["O", "3a", 0, 0, 0.0978], ["O", "3a", 0, 0, 0.3553], ["O", "3a", 0, 0, 0.5074], ["O", "3a", 0, 0, 0.9235]], "relaxed_in": "r²SCAN", "starting_structure": "a calculated one from the Materials Project"}, "values": {"barrier_eV": 1.12, "path_crosses_the_crystal": "in the ab plane", "hops_calculated_in_DFT": [{"between": "two Zn sites", "length_Å": 3.31, "direction": "along a", "saddle_above_the_lowest_form_eV": 1.12}], "neighbours_of_the_moving_ion": {"at_the_limiting_saddle": "1 O at 1.86 Å, 4 more O at 2.19 to 2.32 Å and 1 Zn at 2.66 Å", "nearest_other_atom_there": "O at 2.93 Å", "nearest_O_there_had_they_not_moved": "1.69 Å", "nearest_O_when_it_is_on_its_lattice_site": "4 at 1.99 Å"}, "size_correction_in_the_barrier_eV": -0.02, "by_the_learned_potential_alone": {"barrier_eV": 1.18, "energies_along_the_limiting_hop_without_size_correction_eV": [0.0, 0.29, 0.72, 1.06, 1.2, 1.07, 0.73, 0.29, 0.0], "limiting_hop_bows_by_Å": 0.6}}, "ground_state": {"method": "r²SCAN", "program": "dft", "energy_above_hull_meV_per_atom": 22, "magnetic_order": "none"}, "notes_on_the_results": {"notes": ["On the potential's vacancy and saddle, r²SCAN found forces of 0.09 eV/Å (rms). Relaxing them in r²SCAN moved atoms by up to 0.05 Å. That took 1 step for the vacancy and 1 step for the saddle.", "No barrier is given for all three directions, since Zn's sites don't join up in all three directions by hops of up to 6.3 Å, the longest that the search follows.", "In the supercell the potential has 1.20 eV for the saddle that limits its own easiest path, and on the same structures, with no atom moved, a second potential, PET-OMat, has 1.01 eV."]}, "run_times": {"this_property": ["The learned potential PET-MAD, relaxations and nudged elastic bands for a vacancy's hops (111 atoms, at least 1 path, minima and saddles relaxed again with 223 atoms): 1.9 min on 16 vCPUs (AMD EPYC).", "The learned potential PET-MAD, finite-difference Hessian to precondition DFT's steps, 2 runs (111 atoms): 96 s to 2.9 min each on 4 vCPUs.", "r²SCAN single point, 4 runs (111 atoms, 1 k-point, charged cell): 95 s to 2.5 min each on 4 vCPUs, summing to 8.7 min.", "Together these used 83 vCPU-minutes."]}}